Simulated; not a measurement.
{"formula": "NpH3", "space_group": "Cmc2_1", "property": "refractive index and optical absorption", "method": {"name": "r²SCAN by independent particles, moved to HSE06's gap, without excitons, local fields, phonons or spin–orbit coupling", "program": "dft", "known_error": "We have no test on magnets, and in our tests on 54 other crystals with direct gaps over 1.2 eV, it missed the refractive index measured below the gap by 3% on average."}, "notes": ["Spin–orbit coupling, which is left out, splits a partly filled f shell, and may change the gap and this spectrum markedly.", "The onsets share the error of HSE06's gap. We have no test on such magnets, and in our tests on four magnetic dioxides of actinides HSE06 missed the measured gap by 0.3 eV on average.", "The remaining notes are on the crystal's structure and ground state.", "A partly filled 5f shell has several states in r²SCAN, and a calculation can end in one that is up to 0.1 eV per atom above the lowest, with another gap and another ranking of the magnetic orders. An order of the 5f electrons can distort a crystal far more here than it really does: in our tests it strained a cubic one by 3.5%.", "The ground state's moments on neptunium are the spins alone, without the orbital moments that spin–orbit coupling brings. The real moments on neptunium, and their order, may be quite different, or they may vanish.", "r²SCAN puts the filled 5f levels of neptunium too high and the empty ones too low, so the real gap may be much wider than r²SCAN's.", "The ground state's two gaps alone don't show whether spin–orbit coupling has inverted the bands.", "With spin–orbit coupling a gap in r²SCAN is usually too narrow, unless the bands are inverted, so it needn't be nearer the real one than the gap without.", "r²SCAN can choose the wrong magnetic order, or give one to a crystal that really has none."], "caution": "The crystal's structure or ground state is in some doubt; see the notes after the results.", "values": {"refractive_index_at_long_wavelengths": 2.84, "electronic_permittivity": 8.09, "refractive_index_at_589_nm": 3.01, "refractive_index_at_589_nm_by_polarisation": {"along a": 3.03, "along b": 2.97, "along c": 3.05}, "birefringence_at_long_wavelengths": 0.079, "birefringence_at_589_nm": 0.083, "abbe_number": null, "onset_of_direct_absorption_at_1_per_μm_eV": 1.35, "onset_above_band_gap_eV": 0.05, "onset_of_direct_absorption_at_10_per_μm_eV": 1.74, "direct_absorption_at_589_nm_per_μm": 21, "efficiency_of_an_ideal_solar_cell_0.5_μm_thick_by_direct_absorption_percent": 31.5}, "structure": {"cell": {"a": 11.281, "b": 6.524, "c": 6.725}, "sites": [["Np", "4a", 0, 0.1667, 0], ["Np", "8b", 0.166, 0.3347, 0.5002], ["H", "4a", 0, 0.1527, 0.3424], ["H", "4a", 0, 0.1954, 0.6574], ["H", "4a", 0, 0.4981, 0.9392], ["H", "8b", 0.1517, 0.3469, 0.1574], ["H", "8b", 0.1665, 0.0008, 0.5864], ["H", "8b", 0.1733, 0.3253, 0.8426]], "relaxed_in": "r²SCAN", "starting_structure": "a calculated one from the Materials Project"}, "ground_state": {"method": "r²SCAN", "program": "dft", "energy_above_hull_meV_per_atom": 41, "magnetic_order": "ferrimagnetic", "kind_of_order_is_decided_in_this_method": false}, "notes_on_the_results": {"notes": ["Every transition is moved up by 0.74 eV, which makes the least direct gap 1.34 eV, as in HSE06. The band gap in HSE06 is 1.30 eV, and without phonons nothing is absorbed between the two.", "The transition across r²SCAN's least direct gap, at Γ, is weak: its Kane energy 2|p|²/m is 0.14 eV, as a mean over polarisations (0.00 along a, 0.43 along b and 0.00 along c). That is summed over the 2 transitions within about 0.03 eV of the lowest. The first transition at that point whose mean Kane energy is 1 eV or more lies 2.43 eV higher.", "Some polarisation reaches 1 per μm at 1.34 eV, and at 1.56 eV all of them do, a spread of 0.22 eV. By axis, it is first reached at 1.56 eV along a, 1.34 eV along b and 1.50 eV along c.", "Up to 8 eV, the mean ε₂, smoothed, has peaks of 6.1 at 2.0 eV and 7.4 at 6.2 eV.", "Light of 589 nm lies above the direct gap, so the index there is the real part of a complex one, which we haven't tested and which can change fast with the wavelength. The mean index doesn't rise from 656 nm to 486, where it is 3.35 and 2.59, so it has no Abbe number.", "Sunlight (AM1.5G) offers 35.8 mA/cm² above the band gap of 1.30 eV, of which a film 500 nm thick on a mirror, with no reflection at its front, absorbs 34.1. With only the radiative loss of a perfect absorber with that gap, a film's efficiency would be 31.5%. That is as uncertain as the absorption near the edge.", "The shift exceeds the gap that it corrects, so the strength of the absorption near the edge is uncertain. Where that absorption is strong, the index is uncertain too, even at long wavelengths. In a magnet one shift for all transitions is crude, and those within an ion's own shell, which colour many such crystals, are missing. With Np, spin–orbit coupling could lower the edge by anything from almost nothing to about 1.2 eV, depending on which states form it. If p, d or f levels of Np form a band edge, spin–orbit coupling mixes them, which can brighten a weak or forbidden transition, though not one that parity forbids, and can shrink the spread between polarisations. r²SCAN misplaces the f levels of Np, so the transitions from or to them are unreliable.", "The remaining notes are on the crystal's structure and ground state.", "The crystal's relaxation moved far from the starting structure.", "The crystal's structure is within 0.1 Å of space group P6_3cm.", "The crystal's relaxation began in space group P-3c1 with 24 atoms in the primitive cell, and didn't keep that symmetry.", "The crystal lies 41 meV per atom above another structure of this formula, one built by analogy with a form of UH₃, in space group Pm-3n.", "The magnetic order is undecided, since the order that was lowest in rougher runs has no final run on this structure.", "The pattern of the opposed spins is in doubt, since the order that was lowest in rougher runs seems to lack a change of structure by which the ground state gained."]}, "run_times": {"this_property": ["HSE06 single point with band energies, 2 runs (24 atoms, 36 k-points, bands at 4 k-points, spin-polarised): 5.4 to 7.0 min each on 16 vCPUs (AMD EPYC).", "PBEsol+U single point, 2 runs (24 atoms, 18 k-points, spin-polarised): 26 to 53 s each on 4 vCPUs (AMD EPYC).", "PBEsol+U search for the lowest filling of the orbitals (24 atoms, 18 k-points, spin-polarised, light settings): 40 s on 4 vCPUs (AMD EPYC).", "r²SCAN single point with independent-particle optics, 2 runs (24 atoms, 486 k-points, spin-polarised): 5.3 min (1 k-point for the optics, 102 empty bands) and 36 min (132 empty bands) on 16 vCPUs (AMD EPYC).", "Together these used 14 vCPU-hours."]}}